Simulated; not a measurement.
{"formula": "MgMnGe2O6", "space_group": "P2_1/c", "property": "effective masses", "method": {"name": "r²SCAN+U without spin–orbit coupling or phonons, as the bare bands' conductivity masses, averaged over each edge's carriers at 300 K", "program": "The DFT code and BoltzTraP2 26.3.1"}, "notes": ["A carrier's mass is the harmonic mean over directions.", "The distance to the next band is the least at one k-point, among the states within 0.1 eV of the edge.", "The moments are held in their order, which a real crystal may have lost at 300 K. Another order, even of nearly the same energy, can halve or double a heavy mass.", "Values are capped at 50 mₑ. A heavier mass is only rough, and the interpolation's noise can make it far too light.", "These masses can depend strongly on the U, and with the same U two codes differed by a quarter in one of our tests. Real carriers in such a crystal may hop as small polarons, which are left out.", "Coordinates of k are in the reciprocal axes of the conventional cell.", "The remaining notes are on the crystal's structure and ground state.", "In our tests on oxides of divalent Mn or Ni, the gap in r²SCAN with a U was mostly too narrow, by up to 1.8 eV.", "r²SCAN+U can choose the wrong magnetic order, or give one to a crystal that really has none."], "caution": "Some of these results are doubtful; see the notes after them.", "structure": {"cell": {"a": 9.848, "b": 9.178, "c": 5.415, "beta": 104.5}, "sites": [["Mg", "4e", 0.2419, 0.0114, 0.4484], ["Mn", "4e", 0.246, 0.6535, 0.4568], ["Ge", "4e", 0.0588, 0.1629, 0.8296], ["Ge", "4e", 0.4564, 0.1578, 0.2645], ["O", "4e", 0.1107, 0.1783, 0.1749], ["O", "4e", 0.124, 0.6571, 0.7473], ["O", "4e", 0.1417, 0.0205, 0.7255], ["O", "4e", 0.3618, 0.6562, 0.1683], ["O", "4e", 0.371, 0.5063, 0.7086], ["O", "4e", 0.3865, 0.2093, 0.5281]], "relaxed_in": "r²SCAN+U (U = 1.7 eV on Mn)", "starting_structure": "a calculated one from the Materials Project"}, "values": {"electron_mass_mₑ": 0.39, "electron_masses_by_direction_mₑ": {"along c": 0.36, "normal to the bc plane": 0.4, "along b": 0.41}, "electron_density_of_states_mass_mₑ": 0.38, "effective_density_of_conduction_states_at_300_K_per_cm3": 6e+18, "conduction_bottom_at": "Γ", "distance_to_the_next_conduction_band_of_its_spin_eV": 1.43, "hole_mass_mₑ": 5.1, "hole_masses_by_direction_mₑ": {"along b": 2.5, "at 17° from the normal to the bc plane": 5.2, "at 17° from c": "over 50"}, "hole_density_of_states_mass_mₑ": 7.1, "effective_density_of_valence_states_at_300_K_per_cm3": 4.7e+20, "valence_top_at": "near k = (0.3, 0, −0.31)", "distance_to_the_next_valence_band_of_its_spin_eV": 0.02}, "ground_state": {"method": "r²SCAN+U", "program": "dft", "energy_above_hull_meV_per_atom": 21, "magnetic_order": "antiferromagnetic"}, "notes_on_the_results": {"notes": ["Holes, whose edge lies at a point near k = (0.3, 0, −0.31): 2.55 mₑ along b, 5.19 at 17° from the normal to the bc plane and 120 at 17° from c, with a harmonic mean of 5.06. Their density-of-states mass, with all bands and valleys, is 7.08 mₑ. At the edge's own wavevector, the next band of its spin lies 0.18 eV lower. Among the states within 0.1 eV of the edge, that vertical distance falls to about 0.02 eV.", "The remaining notes are on the crystal's structure and ground state.", "The crystal lies 21 meV per atom above another structure of this formula, one built by analogy with a form of CaMgGe₂O₆, in space group C2/c."], "on_the_method": {"known_error": "We have no test on magnets or on bands as narrow as its holes', whose masses depend strongly on the functional and the U, and whose real carriers often hop as small polarons."}}, "run_times": {"this_property": ["r²SCAN+U single point with band energies, 7 runs (40 atoms, 84 k-points, spin-polarised): from 51 s (bands at 44 k-points) to 19 min (bands at 320 k-points) on 16 vCPUs, summing to 56 min.", "BoltzTraP2, band interpolation and Boltzmann transport (40 atoms, 10 bands, 396 irreducible k-points): 14 s on 4 vCPUs (Intel Xeon).", "Together these used 15 vCPU-hours."]}}